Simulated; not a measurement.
{"formula": "Zn(IO3)2", "space_group": "P2_1", "property": "infrared spectrum", "method": {"name": "r²SCAN, from the harmonic vibrations at Γ and the Born charges", "program": "dft", "known_error": "In our tests of r²SCAN on 200 measured infrared and Raman lines of 41 crystals, half of the frequencies were within 1.6% and nine in ten within 7%, soft ones worst, but no intensity was compared with a measurement."}, "notes": ["By symmetry, the optical modes are 26A + 25B, seen in both Raman and infrared spectra.", "Only a few kinds of bond are examined in naming a mode's motion, so it may also stretch others.", "The lines are at their harmonic, transverse frequencies. Stability away from Γ wasn't calculated. Intensities are areas, averaged over directions and for a mole of the formula as it's written. A relative one has the largest as 100. Brackets give the direction of the field that is absorbed. Only the main shares of the kinetic energy are given.", "The values leave out spin–orbit coupling.", "The remaining notes are on the crystal's structure and ground state.", "The gap in r²SCAN is typically 20 to 30% too narrow, by our tests."], "caution": "Some of these results are doubtful; see the notes after them.", "values": {"infrared_active_lines": 51, "strongest_line_cm-1": 726, "its_intensity_km_per_mol": 1333, "total_intensity_km_per_mol": 5151, "highest_polar_longitudinal_frequency_cm-1": 824, "lines": [{"frequency_cm-1": 60, "symmetry": "A (∥ b)", "relative_intensity": 0, "raman_active": true, "kinetic_energy": "I 63%, O 33%", "motion": "shifts IO₃ groups"}, {"frequency_cm-1": 65, "symmetry": "B (⊥ b)", "relative_intensity": 0, "raman_active": true, "kinetic_energy": "O 39%, I 37%, Zn 24%"}, {"frequency_cm-1": 80, "symmetry": "A (∥ b)", "relative_intensity": 0, "raman_active": true, "kinetic_energy": "I 52%, O 27%, Zn 21%", "motion": "shifts IO₃ groups"}, {"frequency_cm-1": 81, "symmetry": "B (⊥ b)", "relative_intensity": 0, "raman_active": true, "kinetic_energy": "I 51%, Zn 31%, O 18%", "motion": "shifts IO₃ groups"}, {"frequency_cm-1": 101, "symmetry": "A (∥ b)", "relative_intensity": 0, "raman_active": true, "kinetic_energy": "I 61%, O 27%", "motion": "shifts IO₃ groups"}, {"frequency_cm-1": 110, "symmetry": "B (⊥ b)", "relative_intensity": 0, "raman_active": true, "kinetic_energy": "I 67%, O 29%", "motion": "shifts IO₃ groups"}, {"frequency_cm-1": 110, "symmetry": "A (∥ b)", "relative_intensity": 0, "raman_active": true, "kinetic_energy": "I 49%, O 33%, Zn 18%", "motion": "shifts IO₃ groups"}, {"frequency_cm-1": 126, "symmetry": "B (⊥ b)", "relative_intensity": 0, "raman_active": true, "kinetic_energy": "I 68%, O 25%", "motion": "shifts IO₃ groups"}, {"frequency_cm-1": 130, "symmetry": "A (∥ b)", "relative_intensity": 0, "raman_active": true, "kinetic_energy": "I 63%, O 31%", "motion": "shifts IO₃ groups"}, {"frequency_cm-1": 143, "symmetry": "A (∥ b)", "relative_intensity": 1, "raman_active": true, "kinetic_energy": "Zn 44%, O 38%, I 18%"}, {"frequency_cm-1": 148, "symmetry": "A (∥ b)", "relative_intensity": 0, "raman_active": true, "kinetic_energy": "O 49%, I 36%", "motion": "turns IO₃ groups"}, {"frequency_cm-1": 149, "symmetry": "B (⊥ b)", "relative_intensity": 0, "raman_active": true, "kinetic_energy": "O 68%, I 27%", "motion": "turns IO₃ groups"}, {"frequency_cm-1": 154, "symmetry": "B (⊥ b)", "relative_intensity": 3, "raman_active": true, "kinetic_energy": "O 83%", "motion": "turns IO₃ groups"}, {"frequency_cm-1": 168, "symmetry": "A (∥ b)", "relative_intensity": 0, "raman_active": true, "kinetic_energy": "O 73%, I 19%", "motion": "turns IO₃ groups"}, {"frequency_cm-1": 170, "symmetry": "B (⊥ b)", "relative_intensity": 2, "raman_active": true, "kinetic_energy": "O 67%, I 17%, Zn 16%", "motion": "turns IO₃ groups"}, {"frequency_cm-1": 175, "symmetry": "A (∥ b)", "relative_intensity": 0, "raman_active": true, "kinetic_energy": "Zn 41%, O 38%, I 21%"}, {"frequency_cm-1": 176, "symmetry": "B (⊥ b)", "relative_intensity": 8, "raman_active": true, "kinetic_energy": "Zn 63%, I 20%, O 16%"}, {"frequency_cm-1": 181, "symmetry": "A (∥ b)", "relative_intensity": 0, "raman_active": true, "kinetic_energy": "O 43%, Zn 42%"}, {"frequency_cm-1": 188, "symmetry": "A (∥ b)", "relative_intensity": 0, "raman_active": true, "kinetic_energy": "O 67%, Zn 19%", "motion": "turns IO₃ groups"}, {"frequency_cm-1": 191, "symmetry": "B (⊥ b)", "relative_intensity": 6, "raman_active": true, "kinetic_energy": "Zn 54%, I 25%, O 20%"}, {"frequency_cm-1": 205, "symmetry": "B (⊥ b)", "relative_intensity": 2, "raman_active": true, "kinetic_energy": "O 59%, Zn 25%, I 16%"}, {"frequency_cm-1": 213, "symmetry": "A (∥ b)", "relative_intensity": 0, "raman_active": true, "kinetic_energy": "O 59%, Zn 30%"}, {"frequency_cm-1": 220, "symmetry": "B (⊥ b)", "relative_intensity": 3, "raman_active": true, "kinetic_energy": "O 77%, I 18%", "motion": "turns IO₃ groups"}, {"frequency_cm-1": 231, "symmetry": "B (⊥ b)", "relative_intensity": 7, "raman_active": true, "kinetic_energy": "O 85%", "motion": "turns IO₃ groups"}, {"frequency_cm-1": 239, "symmetry": "A (∥ b)", "relative_intensity": 0, "raman_active": true, "kinetic_energy": "O 91%", "motion": "turns IO₃ groups"}, {"frequency_cm-1": 240, "symmetry": "B (⊥ b)", "relative_intensity": 17, "raman_active": true, "kinetic_energy": "O 86%", "motion": "turns IO₃ groups"}, {"frequency_cm-1": 263, "symmetry": "A (∥ b)", "relative_intensity": 2, "raman_active": true, "kinetic_energy": "O 93%", "motion": "turns IO₃ groups"}, {"frequency_cm-1": 320, "symmetry": "B (⊥ b)", "relative_intensity": 16, "raman_active": true, "kinetic_energy": "O 86%", "motion": "bends IO₃ groups"}, {"frequency_cm-1": 321, "symmetry": "A (∥ b)", "relative_intensity": 12, "raman_active": true, "kinetic_energy": "O 88%", "motion": "bends IO₃ groups"}, {"frequency_cm-1": 332, "symmetry": "B (⊥ b)", "relative_intensity": 10, "raman_active": true, "kinetic_energy": "O 90%", "motion": "bends IO₃ groups"}, {"frequency_cm-1": 342, "symmetry": "A (∥ b)", "relative_intensity": 2, "raman_active": true, "kinetic_energy": "O 94%", "motion": "bends IO₃ groups"}, {"frequency_cm-1": 346, "symmetry": "A (∥ b)", "relative_intensity": 4, "raman_active": true, "kinetic_energy": "O 89%", "motion": "bends IO₃ groups"}, {"frequency_cm-1": 354, "symmetry": "B (⊥ b)", "relative_intensity": 3, "raman_active": true, "kinetic_energy": "O 93%", "motion": "bends IO₃ groups"}, {"frequency_cm-1": 380, "symmetry": "A (∥ b)", "relative_intensity": 6, "raman_active": true, "kinetic_energy": "O 94%", "motion": "bends IO₃ groups"}, {"frequency_cm-1": 381, "symmetry": "B (⊥ b)", "relative_intensity": 11, "raman_active": true, "kinetic_energy": "O 93%", "motion": "bends IO₃ groups"}, {"frequency_cm-1": 405, "symmetry": "A (∥ b)", "relative_intensity": 0, "raman_active": true, "kinetic_energy": "O 84%", "motion": "bends IO₃ groups"}, {"frequency_cm-1": 417, "symmetry": "A (∥ b)", "relative_intensity": 21, "raman_active": true, "kinetic_energy": "O 90%", "motion": "bends IO₃ groups"}, {"frequency_cm-1": 419, "symmetry": "B (⊥ b)", "relative_intensity": 6, "raman_active": true, "kinetic_energy": "O 91%", "motion": "bends IO₃ groups"}, {"frequency_cm-1": 441, "symmetry": "B (⊥ b)", "relative_intensity": 0, "raman_active": true, "kinetic_energy": "O 89%", "motion": "bends IO₃ groups"}, {"frequency_cm-1": 689, "symmetry": "B (⊥ b)", "relative_intensity": 6, "raman_active": true, "kinetic_energy": "O 88%", "motion": "stretches I–O antisymmetrically"}, {"frequency_cm-1": 709, "symmetry": "A (∥ b)", "relative_intensity": 0, "raman_active": true, "kinetic_energy": "O 87%", "motion": "stretches I–O antisymmetrically"}, {"frequency_cm-1": 715, "symmetry": "B (⊥ b)", "relative_intensity": 99, "raman_active": true, "kinetic_energy": "O 88%", "motion": "stretches I–O antisymmetrically"}, {"frequency_cm-1": 715, "symmetry": "A (∥ b)", "relative_intensity": 2, "raman_active": true, "kinetic_energy": "O 88%", "motion": "stretches I–O antisymmetrically"}, {"frequency_cm-1": 726, "symmetry": "B (⊥ b)", "relative_intensity": 100, "raman_active": true, "kinetic_energy": "O 89%", "motion": "stretches I–O antisymmetrically"}, {"frequency_cm-1": 731, "symmetry": "A (∥ b)", "relative_intensity": 0, "raman_active": true, "kinetic_energy": "O 89%", "motion": "stretches I–O"}, {"frequency_cm-1": 743, "symmetry": "A (∥ b)", "relative_intensity": 8, "raman_active": true, "kinetic_energy": "O 88%", "motion": "stretches I–O antisymmetrically"}, {"frequency_cm-1": 768, "symmetry": "A (∥ b)", "relative_intensity": 23, "raman_active": true, "kinetic_energy": "O 94%", "motion": "stretches I–O symmetrically"}, {"frequency_cm-1": 776, "symmetry": "B (⊥ b)", "relative_intensity": 0, "raman_active": true, "kinetic_energy": "O 93%", "motion": "stretches I–O symmetrically"}, {"frequency_cm-1": 785, "symmetry": "A (∥ b)", "relative_intensity": 0, "raman_active": true, "kinetic_energy": "O 92%", "motion": "stretches I–O"}, {"frequency_cm-1": 794, "symmetry": "B (⊥ b)", "relative_intensity": 0, "raman_active": true, "kinetic_energy": "O 92%", "motion": "stretches I–O"}, {"frequency_cm-1": 818, "symmetry": "B (⊥ b)", "relative_intensity": 0, "raman_active": true, "kinetic_energy": "O 89%", "motion": "stretches I–O"}]}, "structure": {"cell": {"a": 5.493, "b": 5.176, "c": 9.42, "beta": 90.47}, "sites": [["Zn", "2a", 0.2312, 0, 0.2449], ["I", "2a", 0.2629, 0.433, 0.5669], ["I", "2a", 0.2698, 0.9139, 0.8995], ["O", "2a", 0.0129, 0.769, 0.3751], ["O", "2a", 0.0929, 0.7167, 0.776], ["O", "2a", 0.1507, 0.7902, 0.066], ["O", "2a", 0.338, 0.2219, 0.419], ["O", "2a", 0.4465, 0.2318, 0.1036], ["O", "2a", 0.4704, 0.2828, 0.6948]], "relaxed_in": "r²SCAN", "starting_structure": "a calculated one from the Materials Project"}, "ground_state": {"method": "r²SCAN", "program": "dft", "energy_above_hull_meV_per_atom": 0, "magnetic_order": "none"}, "notes_on_the_results": {"notes": ["The second strongest line, at 715 cm⁻¹, is 99% as strong as the strongest, so a small error could make them change places.", "The Born charges, as means over directions and each element's atoms, are 2.73 for Zn, 3.77 for I and −1.71 for O. A line's dipole needn't follow from the mean Born charges, since their principal values run from 2.08 to 3.08 for Zn, from 2.93 to 4.48 for I and from −3.32 to −0.78 for O."]}, "run_times": {"this_property": ["r²SCAN DFPT Γ-point phonons, permittivity and Born charges with their ground state (18 atoms, 36 k-points, further k-points of its own for the field's response): 57 s on 16 vCPUs (AMD EPYC)."]}}